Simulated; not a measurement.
{"formula": "TlMo3Se3", "space_group": "P6_3/m", "property": "optical response and colour of a metal", "method": {"name": "r²SCAN+rVV10", "program": "dft", "known_error": "In our tests on 21 metals, its reflectance near 633 nm missed the measured one by 4 percentage points in the median, but by 19 to 28 in copper, TiN and AuAl₂, and in an earlier test by 38 in VN."}, "notes": ["The spectrum is that of independent particles, without local fields or spin–orbit coupling. The free electrons' damping isn't calculated, but taken as 0.1 eV. The transitions between bands are smeared by 0.1 eV, and their lifetimes, which would smooth peaks and dips, are left out.", "A reflectance is a flat surface's at normal incidence, and the colour is that of its mirror reflection in daylight. They and ε are means over polarisations. The film is free-standing and has that mean ε, and the sunlight is AM1.5G. The sphere is far smaller than the wavelength, and a value for a range is a mean over photon energy.", "The lowest plasmon is taken as the first energy at which ε₁ rises through zero with an ε₂ under 2, or under 5 if that zero is sharp. The strongest peak of energy loss can lie far higher."], "caution": "Some of these results are doubtful; see the notes after them.", "structure": {"cell": {"a": 8.982, "c": 4.483}, "sites": [["Tl", "2c", "1/3", "2/3", 0.25], ["Mo", "6h", 0.1509, -0.0323, 0.25], ["Se", "6h", -0.0662, 0.6341, 0.25]], "relaxed_in": "r²SCAN+rVV10", "starting_structure": "a calculated one from the Materials Project"}, "values": {"unscreened_plasma_energy_of_free_electrons_eV": 1.75, "least_unscreened_plasma_energy_over_polarisations_eV": 0.14, "polarisation_of_plasmon_and_onset": "along c", "lowest_plasmon_eV": 0.72, "interband_onset_eV": 1.8, "width_of_clear_window_above_plasmon_eV": 1.07, "reflectance_percent": {"450 nm": 44, "550 nm": 46, "633 nm": 41, "650 nm": 40}, "permittivity_at_633_nm": {"ε1": 20, "ε2": 4.6}, "interband_ε2": {"0.5 eV": 0.01, "0.75 eV": 0.03, "1 eV": 0.62, "1.25 eV": 0.77, "1.5 eV": 4.0, "2 eV": 5.0, "3 eV": 16, "5 eV": 14}, "colour_CIELAB": {"L*": 73, "a*": -4, "b*": 0, "C*": 4}, "sunlight_absorbed_by_an_opaque_piece_percent": 60, "daylight_through_a_10_nm_film_percent": 26, "width_of_hyperbolic_range_eV": 0.37, "absorption_of_a_small_sphere_in_water_um2_per_um3": {"400 to 700 nm": 5.6, "700 to 1350 nm": 0.95}, "mean_interband_ε2_from_800_to_2500_nm": 0.86}, "ground_state": {"method": "r²SCAN+rVV10", "program": "dft", "energy_above_hull_meV_per_atom": 0, "magnetic_order": "none"}, "notes_on_the_results": {"notes": ["The free electrons' plasma energy is 1.75 eV (0.1 across c and 3.0 along c). The plasmon is given for light polarised along c, where the crystal conducts best. With the transitions between bands, the lowest plasmon lies at 0.72 eV, where that polarisation's ε₁ rises through zero and ε₂, with the free electrons' part, is 2.4. With such a loss a zero counts only if its width is under a fifth of its energy, and this one's width is 0.09 eV, which depends on the assumed damping. By axis, the lowest plasmons are: none under 8 eV across c and 0.72 eV along c.", "Up to 8 eV, the mean ε₂ of the transitions between bands has local peaks of 19 at 2.4 eV, 16 at 3.8 eV and 15 at 5.4 eV. For light polarised along c, the ε₂ of the transitions between bands first reaches 1 at 1.80 eV. It stays under 1 from the plasmon up to 1.80 eV, which is a clear window of 1.07 eV.", "At 633 nm, depending on the polarisation, it reflects 38% across c and 47% along c, a contrast of 9 points.", "Between 0.5 and 5 eV, a small sphere of it in water absorbs with its most prominent peak at 0.67 eV, where its cross-section for each volume is 7.8 μm² per μm³ and ε is −3.0 + 3.0i for the polarisation that absorbs most. By 5 eV that cross-section has risen further, to 34. The sphere's plasmon needs ε₁ near −3.5 and a small ε₂.", "From 0.3 eV, the lowest energy that is looked at, to 0.67 eV the crystal is hyperbolic: ε₁ is negative for one polarisation and positive for another, and in both larger in size than ε₂. The loss matters least at 0.42 eV, where ε is 14 + 0.04i across c and −33 + 12i along c. Its upper end is set by the negative ε₁, and just beyond it ε is −2.4 + 2.9i along c.", "Its free electrons move almost only along one direction. Such a metal often opens a gap by a Peierls distortion, which needs a larger cell or less symmetry than the relaxation allows.", "The remaining notes are on the crystal's structure and ground state.", "The crystal's relaxation moved far from the starting structure.", "The ground state's bands, in r²SCAN+rVV10, touch or overlap only slightly, and that functional can close a real gap."]}, "run_times": {"this_property": ["r²SCAN+rVV10 single point with independent-particle optics (14 atoms, 128 k-points, 223 bands, k·p interpolation between the k-points): 2.1 min on 4 vCPUs (Intel Xeon)."]}}